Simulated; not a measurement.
{"formula": "Ni3Pt", "space_group": "C2/m", "property": "plasma frequency and Fermi velocity", "method": {"name": "r²SCAN", "program": "The DFT code and BoltzTraP2 26.3.1", "known_error": "In our tests on 28 metals, its plasma frequencies missed the measured ones by 13% in the median and were mostly too high, most of all in the magnets Fe and FeSn, at 1.7 and 2.6 times the measured."}, "notes": ["BoltzTraP2 interpolated the bands from 3007 irreducible k-points. The sums over the Fermi surface are at 300 K, without spin–orbit coupling. The plasma frequency is Drude's, unscreened. All electrons are taken to have one mean free path λ, which isn't calculated. Correlations that make electrons heavier are left out.", "These are the figures of the magnetic order that is given, and can change much with that order.", "The remaining notes are on the crystal's structure and ground state.", "r²SCAN can give a metal moments that are too large, or that the real one lacks, and can choose the wrong order."], "structure": {"cell": {"a": 8.464, "b": 2.628, "c": 4.399, "beta": 100.93}, "sites": [["Ni", "2a", 0, 0, 0], ["Ni", "4i", 0.2524, 0, 0.7619], ["Pt", "2d", 0, 0.5, 0.5]], "relaxed_in": "r²SCAN", "starting_structure": "a calculated one from the Alexandria database"}, "values": {"plasma_frequency_eV": 6.09, "rms_fermi_velocity_1e5_m_per_s": 4.83, "resistivity_times_mean_free_path_1e-16_ohm_m2": 7.53, "lowest_plasma_frequency_eV": 5.1, "highest_plasma_frequency_eV": 6.87, "resistivity_times_mean_free_path_along_best_axis_1e-16_ohm_m2": 6.17, "resistivity_times_mean_free_path_along_worst_axis_1e-16_ohm_m2": 9.98, "spin_polarisation_of_current_percent": 20}, "ground_state": {"method": "r²SCAN", "program": "dft", "energy_above_hull_meV_per_atom": 24, "magnetic_order": "ferromagnetic"}, "notes_on_the_results": {"notes": ["The plasma frequency is 6.87 eV along b, 6.17 along c and 5.10 normal to the bc plane, with a root mean square of 6.09.", "The resistivity times λ is 6.17 × 10⁻¹⁶ Ω m² along b, 7.36 along c and 9.98 normal to the bc plane, with a harmonic mean of 7.53.", "The mean plasma frequency is 4.71 eV for the majority spin and 3.86 eV for the minority spin, which add in squares. In these sums the two spins have 0.16 and 0.58 states per eV and atom, with root-mean-square velocities of 8.07 and 3.45 × 10⁵ m/s. With one relaxation time, the current's spin polarisation is 20%, in favour of the majority spin.", "The remaining notes are on the crystal's structure and ground state.", "The crystal lies 24 meV per atom above another structure of this formula, one from the Materials Project in space group Pm-3m."]}, "run_times": {"this_property": ["r²SCAN single point with band energies, 9 runs (4 atoms, 5,184 k-points, spin-polarised): from 25 s (bands at 320 k-points) to 37 s (bands at 457 k-points) on 16 vCPUs (AMD EPYC), summing to 4.9 min.", "BoltzTraP2, band interpolation and Boltzmann transport, 3 runs (4 atoms, 14 bands): from 24 s (457 irreducible k-points) to 67 s (3,007 irreducible k-points) on 4 vCPUs, summing to 1.9 min.", "Together these used 86 vCPU-minutes."]}}